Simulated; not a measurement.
{"material": "perovskite BaTiO₃ with 1 Ca for Ba in 8 formula units, stress-free", "wanted": "its permittivity, soft modes and gap, as a capacitor's dielectric", "series": ["perovskite BaTiO₃ with n times 1 Ca for Ba, with its cations in a quasi-random order, stress-free: the share changes", "perovskite BaTiO₃ with 1 M for Ba in 8 formula units, stress-free: M changes", "perovskite ATiO₃ with 1 Ca for A in 8 formula units, stress-free: A changes", "perovskite BaMO₃ with 1 Ca for Ba in 8 formula units, stress-free: M changes"], "method": "Plane-wave PAW DFT in VASP 6.6.1 (a patched build, r10), at 0 K and without spin, in a neutral periodic cell, Ba₇CaTi₈O₂₄. It has a cutoff of 600 eV, mostly the GW potentials, a correction for Pulay stress, and 8 k-points, moved a quarter of a step off Γ. The learned potential PET-MAD searched for distortions from 34 shaken starts, and PBEsol relaxed its lowest 2 minima and went on from the lowest. Each functional relaxed the atoms and the lattice itself, and went on downhill wherever a vibration at Γ was unstable, alone or with a strain, whose stiffness was taken from the learned potential. So only distortions with this cell's period were tried. Force constants are by central differences: along all 117 directions in PBEsol, and along the soft and polar ones (16 in r²SCAN+rVV10 and 15 in the LDA) in the others, with PBEsol's between the rest. Optical permittivities and Born charges are by perturbation theory, which VASP doesn't have for meta-GGAs. So each permittivity that is labelled r²SCAN+rVV10 has that functional's structure and forces, but PBEsol's optical part and Born charges on that structure. For fields of 1 MV/cm, the atoms are relaxed at fixed strain under the field's forces on their zero-field Born charges, with the symmetry that the field leaves. Gaps are on a finer mesh through Γ. A hybrid's is for the r²SCAN+rVV10 structure, as PBEsol's gap there plus the hybrid's change from it on a coarse mesh. The dielectric-dependent hybrid is PBE0 with its share of exact exchange set to 1 over PBEsol's mean optical permittivity there.", "definitions": "Permittivities are relative and at fixed strain, for one domain with classical ions at 0 K, and have no part from moving walls, hopping defects or carriers. a, b and c are the conventional axes of the ideal perovskite structure, as this cell deforms them. Where it shears them, values along a, b and c are along the three perpendicular directions that lie nearest to them. A mean is a third of the trace. A numerical range is for every force constant being 0.1 eV/Å² stiffer or softer, and a permittivity is given as over a value where a direction that carries a dipole is too flat to resolve. The permittivity between two fields is the change in electric displacement over the change in field, each applied to the relaxed cell. An axis's soft mode is the lowest transverse vibration that gives at least a tenth of the ions' permittivity along it, or else the one that gives most. Where several give about a tenth, a slight change in the forces can change which that is. A negative frequency is an imaginary one. A polar distortion is one that allows a polarisation which the ions on their ideal sites wouldn't, and may be only a dopant's off-centring. Shifts are from the nearest ideal sites, less the anions' mean shift. Their polarisation has no part from the electrons, and includes that of the atoms that move around a dopant or vacancy, which isn't ferroelectricity. Space groups hold within 0.012 Å, and coordinations are Hoppe's effective ones. A cell's framework is the bonds of the cations on Ti's sites, up to 1.3 times each one's mean length. The cell counts as its phase while it keeps most of the ideal framework's bonds, gains few others, and keeps roughly its shape, so it may be tilted, distorted, or rebuilt around a dopant.", "known_errors": ["Against measurements, where the first method is judged by marks that were set beforehand. In these checks alone, a cell with any polar distortion counts as having a 1/ε of 0, since none of the measured crystals is ferroelectric.", "1/ε of titanates and KTaO₃ at room temperature, in r²SCAN+rVV10, PBEsol and the LDA: 5 values are off by a mean 46%, 61% and 32%, or with signs −43%, −61% and −12% (mark 20%). That misses. Scored again afterwards, with each polar cell's own permittivity: 5 values are off by a mean 36%, 42% and 32%, or with signs −33%, −41% and −12%.", "1/ε of rutile, titanates and BaZrO₃ under 50 K, in r²SCAN+rVV10, PBEsol and the LDA: 6 values are off by a mean 32%, 49% and 31%, or with signs −27%, −49% and −2.7% (mark 20%). That misses.", "1/ε between undoped oxides or their axes, in r²SCAN+rVV10, PBEsol and the LDA: 20 changes are off by 23%, 24% and 26% of their mean size (mark 50%); the sign is right in 20, 20 and 20 of 20 (mark 80%). That passes. Scored again afterwards, with each polar cell's own permittivity: 20 changes are off by 24%, 26% and 26% of their mean size; the sign is right in 20, 19 and 20 of 20.", "1/ε with doping or alloying, in rutile, perovskites and MgO, where Al in rutile has only a sign, in r²SCAN+rVV10, PBEsol and the LDA: 7 changes are off by 132%, 122% and 136% of their mean size (mark 50%); the sign is right in 8, 5 and 7 of 10 (mark 80%). That misses. Scored again afterwards, with each polar cell's own permittivity: 7 changes are off by 62%, 72% and 63% of their mean size; the sign is right in 8, 6 and 7 of 10.", "Whether a crystal, alloy or strained film is ferroelectric when cold, in r²SCAN+rVV10, PBEsol and the LDA: it's right in 17, 15 and 17 of 19 (mark 80%). That passes.", "SrTiO₃'s permittivity between ±1 MV/cm at room temperature, from a fit that is probably extrapolated, and which of two directions in rutile a field lowers more, in r²SCAN+rVV10, PBEsol and the LDA: 1 value is off by 39%, 54% and 17%, or with signs 39%, 54% and 17% (mark 30%); the sign is right in 1, 1 and 1 of 1 (mark 100%). That misses.", "Undoped oxides' soft modes at room temperature, in r²SCAN+rVV10, PBEsol and the LDA: 11 values are off by a mean 17%, 27% and 15%, or with signs −14%, −27% and −9% (mark 15%). That misses.", "Undoped oxides' lattice constants at room temperature, in r²SCAN+rVV10, PBEsol and the LDA: 12 values are off by a mean 0.2%, 0.3% and 1.2%, or with signs −0.2%, −0.3% and −1.2% (mark 0.5%). That passes.", "Undoped oxides' optical permittivity, which for the first method is PBEsol's on its structure, in r²SCAN+rVV10, PBEsol and the LDA: 7 values are off by a mean 15%, 16% and 15%, or with signs 15%, 16% and 15% (mark 10%). That misses.", "Undoped oxides' gaps, mostly optical ones, in HSE06, the dielectric-dependent hybrid, r²SCAN+rVV10, PBEsol and the LDA: 18 values are off by a mean 8%, 6%, 29%, 42% and 40%, or with signs −2.6%, 3.0%, −29%, −42% and −40% (mark 10%); 11 changes are off by 38%, 20%, 38%, 48% and 43% of their mean size (mark 50%); the sign is right in 10, 11, 10, 9 and 10 of 11 (mark 80%). That passes.", "A ferroelectric cell's permittivity is that of one frozen domain. So a dopant or strain that makes it more polar can lower it here, and yet raise it at room temperature, by bringing the Curie point nearer. No such permittivity has a check against measurements.", "A finer k-mesh moved a soft mode's force constant by up to 0.1 eV/Å² in rutile, anatase and SrTiO₃, which is about 3% of a permittivity of 100, and 30% of one of 1,000. Equivalent axes can differ by as much. Four cases were repeated whole on finer meshes, which moved their gaps by under 1%.", "In the first 63 repeats in Quantum ESPRESSO, with other potentials, PBEsol's 1/ε differed by a median 3%. Soft crystals differed more: KTaO₃'s permittivity was about 330 here and 2,500 there, and BaO's 109 and 75.", "A doped cell is one arrangement, and not an average over them. So the arrangement, and the cell's shape, can decide the sign of a change, and of a trend with the share.", "The learned potential slightly favours polar forms. Of the first 135 cells that were searched again from another seed, two ended lower, by 1 and 4 meV per formula unit. "], "doubts": ["Some of these results are doubtful; see the notes after them."], "static_permittivity_along_a_b_c": {"r²SCAN+rVV10": [68.2, 68.2, 68.2], "PBEsol": [119, 119, 43.1], "LDA": [365, 365, 49.5]}, "mean_static_permittivity": {"r²SCAN+rVV10": 68.2, "PBEsol": 93.7, "LDA": 260}, "principal_static_permittivities": {"r²SCAN+rVV10": [33.1, 85.7, 85.7], "PBEsol": [32.4, 108, 141], "LDA": [40.4, 307, 432]}, "optical_permittivity_along_a_b_c": {"PBEsol on the r²SCAN+rVV10 structure": [5.97, 5.97, 5.97], "PBEsol": [6.14, 6.14, 5.77], "LDA": [6.41, 6.41, 5.97]}, "along b (the most polarisable axis in PBEsol)": {"static_permittivity's_numerical_range": {"r²SCAN+rVV10": [64.9, 72.1], "PBEsol": [112, 128], "LDA": [312, 443]}, "permittivity_between_fields_of_±1_MV_per_cm": {"r²SCAN+rVV10": 304, "PBEsol": 260, "LDA": 237}, "polarisation_gained_in_each_field_uC_per_cm2": {"r²SCAN+rVV10": [4.99, 48.7], "PBEsol": [7.38, 38.48], "LDA": [12.04, 29.76]}, "energy_stored_in_each_field_J_per_cm3": {"r²SCAN+rVV10": [2.35, 7.07], "PBEsol": [3.35, 5.92], "LDA": [4.75, 5.34]}}, "soft_mode_along_a_b_c_per_cm": {"r²SCAN+rVV10": [77, 77, 77], "PBEsol": [79, 79, 79], "LDA": [64, 64, 70]}, "its_share_of_the_ions'_permittivity": {"r²SCAN+rVV10": [0.28, 0.28, 0.28], "PBEsol": [0.1, 0.1, 0.21], "LDA": [0.47, 0.47, 0.23]}, "the_cell's_lowest_and_highest_optical_vibration_per_cm": {"PBEsol": [78, 781]}, "gap_eV": {"r²SCAN+rVV10": 2.71, "PBEsol": 2.09, "LDA": 1.9, "HSE06": 3.83, "dielectric-dependent hybrid": 3.83}, "dielectric-dependent_hybrid's_share_of_exact_exchange": 0.168, "space_group": {"r²SCAN+rVV10": "R3m, with a polar distortion", "PBEsol": "Cm, with a polar distortion", "LDA": "Cm, with a polar distortion"}, "a_b_c_A": {"r²SCAN+rVV10": [3.986, 3.986, 3.986], "PBEsol": [3.955, 3.955, 4.013], "LDA": [3.916, 3.916, 3.967]}, "angles_deg": {"r²SCAN+rVV10": [89.8, 90.2, 90.2], "PBEsol": [89.8, 90.2, 90.1], "LDA": [89.9, 90.1, 90.0]}, "volume_per_formula_unit_A3": {"r²SCAN+rVV10": 63.35, "PBEsol": 62.77, "LDA": 60.83}, "mean_polar_shift_of_Ti_along_a_b_c_A": {"r²SCAN+rVV10": [-0.103, 0.103, 0.103], "PBEsol": [-0.073, 0.073, 0.143], "LDA": [-0.039, 0.039, 0.125]}, "polarisation_of_the_ions'_shifts_by_formal_charges_uC_per_cm2": {"r²SCAN+rVV10": 24.4, "PBEsol": 25.1, "LDA": 20.5}, "mean_angle_at_the_anions_that_join_octahedra_deg": {"r²SCAN+rVV10": 172.2, "PBEsol": 172.2, "LDA": 173.9}, "saddles_that_it_left": {"PBEsol": ["R3m, with a vibration that is unstable only if the strain follows, for a gain of 0.21 meV per formula unit"]}, "what_explains_them_in_r²SCAN+rVV10": {"by_element": {"Ba": {"mean_bond_A": 2.822, "shortest_bond_A": 2.754, "coordination": 11.9, "largest_shift_A": 0.11, "mean_PBEsol_born_charge_along_a_b_c_e": [2.79, 2.79, 2.79]}, "Ca": {"mean_bond_A": 2.69, "shortest_bond_A": 2.509, "coordination": 10.0, "largest_shift_A": 0.32, "mean_PBEsol_born_charge_along_a_b_c_e": [2.61, 2.61, 2.61]}, "Ti": {"mean_bond_A": 1.951, "shortest_bond_A": 1.867, "coordination": 5.3, "largest_shift_A": 0.21, "mean_PBEsol_born_charge_along_a_b_c_e": [6.29, 6.29, 6.29]}, "O": {"largest_shift_A": 0.06, "mean_PBEsol_born_charge_along_a_b_c_e": [-3.02, -3.02, -3.02]}}, "framework's_bonds": {"ideal": 48, "lost": 0, "new": 0}, "valence_edge": {"over_the_mean_potential_at_the_oxygen_cores_eV": 122.08, "elements'_shares": {"O": 0.99}}, "conduction_edge": {"over_the_mean_potential_at_the_oxygen_cores_eV": 124.79, "elements'_shares": {"Ti": 0.89, "O": 0.09}}}, "changes": {"from": "perovskite BaTiO₃, stress-free", "1000 over the mean static permittivity": {"r²SCAN+rVV10": -5.8, "PBEsol": -7.2, "LDA": -7.4, "methods_agree_on_the_sign": "yes"}, "the permittivity between fields of ±1 MV/cm along the most polarisable axis": {"r²SCAN+rVV10": 250.6, "PBEsol": 193.6, "LDA": -22.0, "methods_agree_on_the_sign": "no"}, "the gap, in eV": {"r²SCAN+rVV10": -0.04, "PBEsol": -0.23, "LDA": -0.23, "HSE06": -0.04, "dielectric-dependent hybrid": -0.05, "methods_agree_on_the_sign": "yes"}}, "r²SCAN+rVV10_structure": {"cell_A": [[7.973, -0.013, -0.013], [-0.013, 7.973, 0.013], [-0.013, 0.013, 7.973]], "fractional_positions": {"Ba": "0.9978 0.0022 0.0035; 0.9983 0.5028 0.0028; 0.9978 0.5035 0.5022; 0.4972 0.0017 0.0028; 0.4965 0.0022 0.5022; 0.4964 0.5036 0.0036; 0.4972 0.5028 0.5017", "Ca": "0.9815 0.0185 0.5185", "Ti": "0.2388 0.2547 0.2612; 0.2405 0.2565 0.7565; 0.2391 0.7609 0.2609; 0.2388 0.7612 0.7547; 0.7435 0.2565 0.2595; 0.7425 0.2575 0.7575; 0.7453 0.7612 0.2612; 0.7435 0.7595 0.7565", "O": "0.2504 0.2458 0.9926; 0.0051 0.2422 0.2518; 0.2520 0.9944 0.2480; 0.2482 0.2422 0.4949; 0.0047 0.2401 0.7401; 0.2482 0.9949 0.7422; 0.2514 0.7486 0.9919; 0.0056 0.7480 0.2480; 0.2514 0.4919 0.2486; 0.2520 0.7480 0.4944; 0.0051 0.7518 0.7422; 0.2504 0.4926 0.7458; 0.7540 0.2460 0.9936; 0.5074 0.2458 0.2496; 0.7578 0.9949 0.2518; 0.7599 0.2401 0.4953; 0.5064 0.2460 0.7460; 0.7599 0.9953 0.7401; 0.7542 0.7496 0.9926; 0.5081 0.7486 0.2486; 0.7542 0.4926 0.2496; 0.7578 0.7518 0.4949; 0.5074 0.7496 0.7458; 0.7540 0.4936 0.7460"}}, "notes_on_the_results": {"doubts": ["The functionals differ more than twofold on the static permittivity along b (the most polarisable axis in PBEsol).", "The functionals end in different space groups, which adds to their differences.", "In r²SCAN+rVV10, PBEsol and the LDA a field of 1 MV/cm seems to switch the cell to another polarisation or form, which may even lie slightly lower, so the permittivity between the fields includes that jump, and may not be reversible.", "In r²SCAN+rVV10, PBEsol and the LDA the cell is polar, so its permittivity may be a frozen ferroelectric's, and far from that at room temperature."]}, "run_times": ["a search with the learned potential PET-MAD, 3 runs (20 to 40 atoms): 81 to 458 s each on 16 vCPUs (AMD EPYC).", "PBEsol relaxation in VASP, 6 runs (40 atoms): 468 to 1,284 s each on 32 vCPUs (AMD EPYC).", "PBEsol forces on displaced atoms in VASP, 11 runs (40 atoms): 1,635 to 2,368 s each on 32 vCPUs (AMD EPYC).", "r²SCAN+rVV10 relaxation in VASP, 2 runs (40 atoms): 1,431 to 2,263 s each on 32 vCPUs (AMD EPYC).", "PBEsol permittivity and Born charges by perturbation theory in VASP, 2 runs (40 atoms): 2,952 to 3,349 s each on 32 vCPUs (AMD EPYC, Intel Xeon).", "r²SCAN+rVV10 forces on displaced atoms in VASP, 3 runs (40 atoms): 875 to 1,146 s each on 32 vCPUs (AMD EPYC, Intel Xeon).", "r²SCAN+rVV10 relaxation under constant forces in VASP, 8 runs (40 atoms): 996 to 3,020 s each on 32 vCPUs (AMD EPYC, Intel Xeon).", "r²SCAN+rVV10 levels on a fine mesh in VASP (40 atoms): 1,051 s on 32 vCPUs (AMD EPYC).", "PBEsol relaxation under constant forces in VASP, 3 runs (40 atoms): 524 to 1,231 s each on 32 vCPUs (AMD EPYC).", "PBEsol levels on a fine mesh in VASP, 2 runs (40 atoms): 567 to 607 s each on 32 vCPUs (AMD EPYC).", "LDA relaxation in VASP, 2 runs (40 atoms): 200 to 1,210 s each on 32 vCPUs (AMD EPYC).", "LDA forces on displaced atoms in VASP, 2 runs (40 atoms): 741 to 965 s each on 32 vCPUs (AMD EPYC, Intel Xeon).", "LDA permittivity and Born charges by perturbation theory in VASP (40 atoms): 1,708 s on 32 vCPUs (AMD EPYC).", "LDA relaxation under constant forces in VASP, 2 runs (40 atoms): 677 to 1,009 s each on 32 vCPUs (AMD EPYC, Intel Xeon).", "LDA levels on a fine mesh in VASP (40 atoms): 781 s on 32 vCPUs (AMD EPYC).", "HSE06 single point in VASP, 3 runs (20 to 40 atoms): 410 to 1,390 s each on 32 vCPUs (AMD EPYC, Intel Xeon).", "dielectric-dependent hybrid single point in VASP (40 atoms): 823 s on 32 vCPUs (Intel Xeon).", "PBEsol relaxation in VASP, 6 runs (20 atoms): 103 to 265 s each on 16 vCPUs (AMD EPYC, Intel Xeon).", "PBEsol forces on displaced atoms in VASP, 4 runs (20 atoms): 582 to 845 s each on 16 vCPUs (AMD EPYC).", "r²SCAN+rVV10 relaxation in VASP, 2 runs (20 atoms): 628 to 630 s each on 16 vCPUs (AMD EPYC).", "PBEsol permittivity and Born charges by perturbation theory in VASP, 2 runs (20 atoms): 872 to 1,120 s each on 16 vCPUs (AMD EPYC, Intel Xeon).", "r²SCAN+rVV10 forces on displaced atoms in VASP, 5 runs (20 atoms): 498 to 1,066 s each on 16 vCPUs (AMD EPYC, Intel Xeon).", "LDA relaxation in VASP, 2 runs (20 atoms): 141 to 174 s each on 16 vCPUs (AMD EPYC, Intel Xeon).", "LDA forces on displaced atoms in VASP, 3 runs (20 atoms): 151 to 623 s each on 16 vCPUs (AMD EPYC).", "PBEsol levels on a fine mesh in VASP, 2 runs (20 atoms): 107 to 291 s each on 16 vCPUs (AMD EPYC, Intel Xeon)."]}